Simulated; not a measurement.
{"film": "amorphous Ga₂O₃", "defect": "an oxygen vacancy", "method": "Plane-wave PAW DFT in VASP 6.6.1, with the potentials In_d, Ga_d_GW, Zn, O and H, at 450 eV, in a periodic amorphous cell of about 72 metal atoms, made self-consistent at the one k-point (¼, ¼, ¼). Each run begins with a rough one in PBEsol, which in a charged cell gives a BRMIX warning, as it starts from neutral atoms. Every run is a single point at a structure that r²SCAN relaxed in our DFT code, in a cell that a learned potential had quenched. A defect's structure is a minimum from a search about one site. It needn't be the lowest there, nor its charge the stable one. The cell has one defect for about 100 O, and a uniform background cancels any charge. Its O are matched to the perfect film's by the least movement, which also names any vacant site, and a distance from the defect is from the nearest of that site and its H. The O K edge is the absorption of X-rays by one O's 1s electron, in the dipole approximation, as the mean of three polarisations. The cell is made self-consistent, without spin, with a whole 1s electron or half of one taken from that O and from the cell, in the meta-GGA r²SCAN or LAK. With that density held, the empty levels are found at four special k-points. A line's energy is its level, plus the cost in total energy of the whole hole in the same functional, plus one constant for each method, which puts crystalline ZnO's highest peak at 537.6 eV, the median of seven published spectra, which span 1.1 eV. Lines are Gaussians, 1 eV wide at half height, and there are no vibrations or excitations of a second electron. Everything is for 528 to 548 eV. The edge is where the cross-section first reaches 0.25 Mb, the mean energy is weighted by it, and a peak is a maximum that stands out by 3% of the highest. An initial-state shift is the depth of r²SCAN's 1s level with no hole, less the mean in the perfect cell. For that, the levels of the half of the atoms that lie furthest from the defect are aligned with the perfect cell's. The O is the hydroxyl's, or at a vacancy the one within 4 Å whose level the vacancy changes most, up or down. It's compared with the O at the same site of the perfect film. A film's spectrum would be the mean over all its O. In, Ga and Zn count as bonded to O within 2.65, 2.35 and 2.5 Å, and to H within 2.45, 2.2 and 2.25, and H to O within 1.3.", "film's_making": "The film is modelled by 8 cubic, periodic and stoichiometric cells of 180 atoms, with no surface and no hydrogen of their own. A learned potential cooled each from a melt, at 10 K/ps from 1,900 to 700 K, at no pressure. r²SCAN relaxed the cells to zero pressure, though a cube keeps a shear stress of about 1 GPa, and aged them: it put a vacancy (neutral, and +2) or a proton at each O, or a hydride beside each metal atom, relaxed, undid that and relaxed again, and kept any form that was over 0.04 eV lower with no O–O or metal–metal bond. A wider search can still find lower ones. A sputtered or ALD film isn't made so, and its structure may differ.", "known_errors": "At three sites in r²SCAN with a whole hole, a 3×3×3 mesh in place of the four k-points changed the cross-section by 1% on average, and moved the edge and peaks by at most 0.1 eV, though a faint peak can come or go. No larger cell was tried, and no second code has repeated a spectrum.", "lab_check": "Six measured peaks of crystalline β-Ga₂O₃, In₂O₃ and Mg(OH)₂ were compared with our nearest ones. On the scale that we had fixed beforehand, from the highest peaks of ZnO and MgO, r²SCAN's with a whole hole were 1.0 eV off on average, or 30% of the peaks' spacing, which misses our bar of 15%. That matched different peaks of MgO, so after seeing the spectra we set the scale here on ZnO alone. On it the miss is 0.5 eV (15%) with a whole hole in either functional, which is no fresh test. Half a hole does as well on the oxides, but gives no separate first peak in the hydroxide. The heights weren't checked, and we found no measured spectrum of a film like these or of a defect.", "series": "O K edges: oxygen vacancies in amorphous Ga₂O₃", "cell": {"name": "cell 7, site 131", "atoms_with_no_defect": "Ga72 O108", "side_Å": 12.8, "film's_density_g/cm³": 5.26}, "charge": "0", "metals_about_the_vacant_site_in_the_perfect_film": "Ga3", "atoms_within_4_Å_of_the_defect_or_described_below,_by_their_numbers_in_this_cell,_xyz_in_Å": "the vacant site: 0.00 0.00 0.00; Ga 19: -1.29 -0.29 0.53; Ga 39: 0.53 1.36 0.47; O 159: 0.12 -2.17 -0.33; O 158: -2.16 -0.29 -1.24; O 77: 1.33 1.93 -1.15; O 112: 2.13 0.94 1.44; Ga 4: 1.35 -1.88 -1.64; O 128: -1.32 -1.69 1.89; O 80: 0.04 0.29 2.99; O 132: -0.38 2.64 1.49; O 89: 1.20 -0.49 -2.81; Ga 25: 0.15 -2.79 1.55; O 106: 1.85 -1.80 1.96; Ga 34: -2.45 1.47 -1.74; O 149: -1.35 2.82 -1.19; Ga 37: 1.79 -0.18 2.90; O 122: -3.20 -0.01 1.24; O 133: 3.01 -1.56 -0.81; Ga 11: 0.24 3.07 -2.28; Ga 23: -1.64 -0.64 3.44; Ga 43: -0.85 -3.62 -1.12; Ga 9: -0.24 -0.03 -3.91", "O": "atom 159", "is": "the most changed O within 4 Å", "neighbours_(and_how_many_O_each_metal_has)": "Ga at 1.82 Å (5 O), Ga at 1.92 Å (5 O), Ga at 1.98 Å (5 O)", "from_the_defect_Å": 2.2, "in_the_perfect_film": "Ga at 1.83 Å (4 O), Ga at 1.85 Å (5 O), Ga at 1.89 Å (5 O)", "moved_from_there_Å": 0.58, "initial-state_shift_in_r²SCAN_eV": 0.52, "of_which_the_change_from_the_perfect_film_eV": 0.71, "absorption_in_the_perfect_film": {"cross-section_in_Mb_at_every_0.5_eV_from_528_eV": {"r²SCAN, whole hole": "0.00 0.00 0.00 0.00 0.00 0.00 0.00 0.01 0.02 0.08 0.23 0.52 0.90 1.02 0.84 0.79 0.84 0.89 0.92 0.89 0.79 0.75 0.76 0.66 0.64 0.63 0.58 0.58 0.60 0.54 0.44 0.37 0.37 0.42 0.45 0.49 0.53 0.53 0.53 0.53 0.49", "r²SCAN, half a hole": "0.00 0.00 0.00 0.00 0.00 0.00 0.00 0.02 0.05 0.11 0.21 0.42 0.67 0.76 0.73 0.77 0.91 1.00 1.06 1.06 0.90 0.90 0.86 0.76 0.77 0.75 0.70 0.73 0.80 0.74 0.54 0.45 0.48 0.50 0.52 0.57 0.61 0.64 0.65 0.62 0.55", "LAK, whole hole": "0.00 0.00 0.00 0.00 0.00 0.00 0.00 0.01 0.03 0.09 0.24 0.52 0.85 0.95 0.81 0.80 0.87 0.87 0.86 0.84 0.75 0.72 0.72 0.62 0.61 0.60 0.56 0.55 0.57 0.54 0.46 0.39 0.38 0.42 0.44 0.47 0.50 0.50 0.51 0.51 0.47"}, "peaks_in_eV_(and_Mb)": {"r²SCAN, whole hole": "534.4 (1.03), 537.0 (0.92), 547.0 (0.53)", "r²SCAN, half a hole": "534.4 (0.76), 537.2 (1.09), 542.1 (0.80), 546.8 (0.65)", "LAK, whole hole": "534.4 (0.96), 536.3 (0.88), 547.3 (0.52)"}, "edge_eV": {"r²SCAN, whole hole": 533.04, "r²SCAN, half a hole": 533.11, "LAK, whole hole": 533.02}, "mean_energy_eV": {"r²SCAN, whole hole": 539.58, "r²SCAN, half a hole": 539.99, "LAK, whole hole": 539.58}}, "absorption_with_the_defect": {"cross-section_in_Mb_at_every_0.5_eV_from_528_eV": {"r²SCAN, whole hole": "0.00 0.00 0.00 0.00 0.00 0.00 0.00 0.00 0.03 0.10 0.23 0.48 0.81 1.24 1.44 1.34 1.08 0.77 0.64 0.62 0.66 0.72 0.69 0.61 0.61 0.68 0.69 0.64 0.54 0.46 0.45 0.47 0.46 0.42 0.40 0.34 0.29 0.31 0.34 0.36 0.34", "r²SCAN, half a hole": "0.00 0.00 0.00 0.00 0.00 0.00 0.00 0.02 0.05 0.11 0.22 0.36 0.61 0.94 1.22 1.45 1.39 1.01 0.79 0.74 0.80 0.86 0.78 0.69 0.76 0.88 0.90 0.80 0.67 0.61 0.64 0.64 0.59 0.56 0.47 0.38 0.38 0.41 0.42 0.40 0.38", "LAK, whole hole": "0.00 0.00 0.00 0.00 0.00 0.00 0.00 0.01 0.04 0.11 0.25 0.49 0.81 1.23 1.41 1.28 1.02 0.73 0.61 0.59 0.63 0.67 0.65 0.59 0.57 0.62 0.64 0.61 0.53 0.47 0.46 0.48 0.46 0.41 0.39 0.33 0.29 0.31 0.34 0.35 0.34"}, "peaks_in_eV_(and_Mb)": {"r²SCAN, whole hole": "535.0 (1.44), 538.6 (0.72), 540.8 (0.70)", "r²SCAN, half a hole": "535.7 (1.48), 538.5 (0.86), 540.8 (0.91)", "LAK, whole hole": "534.9 (1.41), 538.6 (0.67), 540.9 (0.64)"}, "edge_eV": {"r²SCAN, whole hole": 533.05, "r²SCAN, half a hole": 533.13, "LAK, whole hole": 533.01}, "mean_energy_eV": {"r²SCAN, whole hole": 538.98, "r²SCAN, half a hole": 539.42, "LAK, whole hole": 538.98}}, "change_from_the_perfect_film_eV": {"edge": {"r²SCAN, whole hole": 0.01, "r²SCAN, half a hole": 0.02, "LAK, whole hole": -0.01}, "mean energy": {"r²SCAN, whole hole": -0.59, "r²SCAN, half a hole": -0.58, "LAK, whole hole": -0.59}}, "run_times": ["r²SCAN ground state, with core levels and field gradients, in VASP, 2 runs (179 to 180 atoms): 743 to 1,113 s each on 16 vCPUs (AMD EPYC, Intel Xeon).", "r²SCAN single point with a core hole, and its absorption at that density, in VASP, 2 runs (179 to 180 atoms): 3,045 to 3,096 s each on 16 vCPUs (AMD EPYC).", "r²SCAN single point with half a core hole, and its absorption at that density, in VASP, 2 runs (179 to 180 atoms): 1,554 to 1,996 s each on 16 vCPUs (AMD EPYC, Intel Xeon).", "LAK single point with a core hole, and its absorption at that density, in VASP, 2 runs (179 to 180 atoms): 1,779 to 2,117 s each on 16 vCPUs (AMD EPYC, Intel Xeon).", "LAK ground state, with core levels and field gradients, in VASP, 2 runs (179 to 180 atoms): 530 to 824 s each on 16 vCPUs (AMD EPYC)."]}